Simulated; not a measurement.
{"formula": "CsCuZn2Cl6", "space_group": "C2/c", "property": "electric field gradients and quadrupole couplings", "method": {"name": "r²SCAN+rVV10", "program": "dft", "known_error": "In our tests on 74 crystals, 83 quadrupole couplings of various elements lay typically 10% from the measured ones, and within 25% four times in five, though small ones can be far off."}, "notes": ["The gradients are for atoms at rest. Vzz is the tensor's principal value of largest size. A coupling is the size of eQVzz/h, for the isotope's tabulated quadrupole moment Q (Stone, IAEA, INDC(NDS)-0833, 2021). A site's number counts its element's sites in the structure's order.", "The remaining notes are on the crystal's structure and ground state.", "r²SCAN binds monovalent Cu in halides too weakly against divalent Cu and the metal, by 0.3 to 0.5 eV for each Cu atom in our tests against measurement. So it makes the real CuCl, CuBr and CuI unstable, and halides with less Cu too stable.", "r²SCAN+rVV10 puts Cu's and Ag's filled d levels too high, so such a compound's gap is typically 1 to 2 eV too narrow, and can close."], "caution": "Some of these results are doubtful; see the notes after them.", "values": {"sites": {"Cs": {"Vzz_1e21_V_per_m2": 3.35, "asymmetry": 0.68, "isotope": "133Cs", "quadrupole_coupling_size_MHz": 0.278, "highest_NQR_line_MHz": 0.057}, "Cu": {"Vzz_1e21_V_per_m2": -7.43, "asymmetry": 0.43, "Vzz_axis": "at 14° to its shortest bond (to Cl)", "isotope": "63Cu", "quadrupole_coupling_size_MHz": 39.5, "highest_NQR_line_MHz": 20.4}, "Zn": {"Vzz_1e21_V_per_m2": 4.22, "asymmetry": 0.95, "isotope": "67Zn", "quadrupole_coupling_size_MHz": 12.4, "highest_NQR_line_MHz": 3.32}, "Cl1": {"Vzz_1e21_V_per_m2": -11.4, "asymmetry": 0.88, "isotope": "35Cl", "quadrupole_coupling_size_MHz": 22.5, "highest_NQR_line_MHz": 12.6}, "Cl2": {"Vzz_1e21_V_per_m2": 12.3, "asymmetry": 0.12, "isotope": "35Cl", "quadrupole_coupling_size_MHz": 24.3, "highest_NQR_line_MHz": 12.2}, "Cl3": {"Vzz_1e21_V_per_m2": -11.6, "asymmetry": 0.32, "isotope": "35Cl", "quadrupole_coupling_size_MHz": 22.9, "highest_NQR_line_MHz": 11.6}}}, "structure": {"cell": {"a": 12.716, "b": 15.262, "c": 6.036, "beta": 96.26}, "sites": [["Cs", "4e", 0, 0.1189, 0.25], ["Cu", "4e", 0, 0.6577, 0.25], ["Zn", "8f", 0.1896, 0.4269, 0.1969], ["Cl", "8f", 0.1109, 0.3068, 0.036], ["Cl", "8f", 0.1371, 0.0831, 0.7769], ["Cl", "8f", 0.1287, 0.4408, 0.5459]], "relaxed_in": "r²SCAN+rVV10", "starting_structure": "a calculated one from the Alexandria database"}, "ground_state": {"method": "r²SCAN+rVV10", "program": "dft", "energy_above_hull_meV_per_atom": 57, "magnetic_order": "none"}, "notes_on_the_results": {"notes": ["By Löwdin's projections, Cu's d orbitals hold 9.86 electrons, and dxy + dx²−y² − (dxz + dyz)/2 − dz² is +0.09, with z along the axis of Vzz. These counts move charge from anions to cations, so they compare only between sites with like neighbours, and to about 0.03 electron. A positive imbalance makes Vzz more positive, but uneven p orbitals, which aren't counted, often outweigh it.", "Where the asymmetry is near 1, Vzz's sign and axis say little."]}, "run_times": {"this_property": ["r²SCAN+rVV10 single point with electric field gradients (20 atoms, 72 k-points): 19 s on 16 vCPUs (Intel Xeon).", "r²SCAN+rVV10 single point (20 atoms, 72 k-points): 24 s on 16 vCPUs (Intel Xeon).", "Together these used 11 vCPU-minutes."]}}